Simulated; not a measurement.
{"formula": "Cu2WO5", "space_group": "C2/m", "property": "infrared spectrum", "method": {"name": "r²SCAN, from the harmonic vibrations at Γ and the Born charges, with those charges from Berry phases, and with the electronic permittivity in HSE06", "program": "dft", "known_error": "In our tests of r²SCAN on 200 measured infrared and Raman lines of 41 crystals, half of the frequencies were within 1.6% and nine in ten within 7%, soft ones worst, but no intensity was compared with a measurement; none of those tests was on a magnet."}, "notes": ["In our tests HSE06's electronic permittivity was 5% below the measured one in MnO, and 7 to 25% below PBEsol+U's in four oxides.", "By symmetry, the optical modes are 13Ag + 8Bg, seen in Raman spectra alone; and 10Au + 14Bu, seen in infrared spectra alone.", "Only a few kinds of bond are examined in naming a mode's motion, so it may also stretch others.", "The magnetic order has less symmetry than the atoms, and the modes are averaged over its domains, so any splitting that it causes is left out.", "The lines are at their harmonic, transverse frequencies. Stability away from Γ wasn't calculated. Intensities are areas, averaged over directions and for a mole of the formula as it's written. A relative one has the largest as 100, and is null where symmetry forbids the line. Brackets give the direction of the field that is absorbed. Only the main shares of the kinetic energy are given.", "The values leave out spin–orbit coupling.", "The remaining notes are on the crystal's structure and ground state.", "r²SCAN can choose the wrong magnetic order, or give one to a crystal that really has none."], "caution": "The crystal's structure or ground state is in some doubt; see the notes after the results.", "structure": {"cell": {"a": 9.529, "b": 6.509, "c": 8.098, "beta": 121.18}, "sites": [["Cu", "4e", 0.25, 0.25, 0], ["Cu", "4i", 0.0577, 0, 0.198], ["W", "4i", 0.409, 0, 0.6897], ["O", "4i", 0.1545, 0, 0.0339], ["O", "4i", 0.2571, 0, 0.4402], ["O", "4i", 0.3198, 0, 0.8323], ["O", "8j", 0.0364, 0.275, 0.7511]], "relaxed_in": "r²SCAN", "starting_structure": "a calculated one from the Open Quantum Materials Database"}, "values": {"infrared_active_lines": 24, "strongest_line_cm-1": 885, "its_intensity_km_per_mol": 1217, "total_intensity_km_per_mol": 4762, "highest_polar_longitudinal_frequency_cm-1": 1013, "lines": [{"frequency_cm-1": 51, "symmetry": "Bg", "relative_intensity": null, "raman_active": true, "kinetic_energy": "W 64%, O 36%"}, {"frequency_cm-1": 66, "symmetry": "Au (∥ b)", "relative_intensity": 2, "raman_active": false, "kinetic_energy": "O 52%, Cu 31%, W 17%"}, {"frequency_cm-1": 73, "symmetry": "Ag", "relative_intensity": null, "raman_active": true, "kinetic_energy": "W 77%, O 21%"}, {"frequency_cm-1": 92, "symmetry": "Bu (⊥ b)", "relative_intensity": 2, "raman_active": false, "kinetic_energy": "Cu 42%, O 40%, W 17%"}, {"frequency_cm-1": 100, "symmetry": "Au (∥ b)", "relative_intensity": 0, "raman_active": false, "kinetic_energy": "Cu 94%"}, {"frequency_cm-1": 103, "symmetry": "Ag", "relative_intensity": null, "raman_active": true, "kinetic_energy": "W 60%, O 37%"}, {"frequency_cm-1": 110, "symmetry": "Bg", "relative_intensity": null, "raman_active": true, "kinetic_energy": "Cu 93%"}, {"frequency_cm-1": 114, "symmetry": "Bu (⊥ b)", "relative_intensity": 3, "raman_active": false, "kinetic_energy": "Cu 47%, O 33%, W 20%"}, {"frequency_cm-1": 141, "symmetry": "Au (∥ b)", "relative_intensity": 4, "raman_active": false, "kinetic_energy": "Cu 77%, O 21%"}, {"frequency_cm-1": 145, "symmetry": "Ag", "relative_intensity": null, "raman_active": true, "kinetic_energy": "Cu 59%, O 31%"}, {"frequency_cm-1": 151, "symmetry": "Bu (⊥ b)", "relative_intensity": 0, "raman_active": false, "kinetic_energy": "Cu 78%, O 22%"}, {"frequency_cm-1": 162, "symmetry": "Au (∥ b)", "relative_intensity": 0, "raman_active": false, "kinetic_energy": "O 50%, Cu 49%"}, {"frequency_cm-1": 176, "symmetry": "Bg", "relative_intensity": null, "raman_active": true, "kinetic_energy": "O 100%"}, {"frequency_cm-1": 190, "symmetry": "Bg", "relative_intensity": null, "raman_active": true, "kinetic_energy": "O 79%, W 16%"}, {"frequency_cm-1": 205, "symmetry": "Ag", "relative_intensity": null, "raman_active": true, "kinetic_energy": "O 47%, Cu 41%"}, {"frequency_cm-1": 207, "symmetry": "Au (∥ b)", "relative_intensity": 8, "raman_active": false, "kinetic_energy": "Cu 49%, O 47%"}, {"frequency_cm-1": 221, "symmetry": "Bu (⊥ b)", "relative_intensity": 2, "raman_active": false, "kinetic_energy": "Cu 87%"}, {"frequency_cm-1": 230, "symmetry": "Au (∥ b)", "relative_intensity": 1, "raman_active": false, "kinetic_energy": "O 63%, Cu 26%"}, {"frequency_cm-1": 234, "symmetry": "Bu (⊥ b)", "relative_intensity": 1, "raman_active": false, "kinetic_energy": "Cu 44%, W 32%, O 24%"}, {"frequency_cm-1": 256, "symmetry": "Ag", "relative_intensity": null, "raman_active": true, "kinetic_energy": "Cu 58%, O 35%"}, {"frequency_cm-1": 282, "symmetry": "Bu (⊥ b)", "relative_intensity": 4, "raman_active": false, "kinetic_energy": "O 87%"}, {"frequency_cm-1": 291, "symmetry": "Bu (⊥ b)", "relative_intensity": 0, "raman_active": false, "kinetic_energy": "Cu 83%"}, {"frequency_cm-1": 318, "symmetry": "Ag", "relative_intensity": null, "raman_active": true, "kinetic_energy": "O 85%"}, {"frequency_cm-1": 327, "symmetry": "Bg", "relative_intensity": null, "raman_active": true, "kinetic_energy": "O 99%"}, {"frequency_cm-1": 334, "symmetry": "Au (∥ b)", "relative_intensity": 13, "raman_active": false, "kinetic_energy": "O 86%"}, {"frequency_cm-1": 342, "symmetry": "Bg", "relative_intensity": null, "raman_active": true, "kinetic_energy": "O 94%"}, {"frequency_cm-1": 343, "symmetry": "Bu (⊥ b)", "relative_intensity": 7, "raman_active": false, "kinetic_energy": "O 89%"}, {"frequency_cm-1": 347, "symmetry": "Ag", "relative_intensity": null, "raman_active": true, "kinetic_energy": "O 87%"}, {"frequency_cm-1": 365, "symmetry": "Ag", "relative_intensity": null, "raman_active": true, "kinetic_energy": "O 91%"}, {"frequency_cm-1": 380, "symmetry": "Au (∥ b)", "relative_intensity": 0, "raman_active": false, "kinetic_energy": "O 78%, Cu 20%"}, {"frequency_cm-1": 408, "symmetry": "Bu (⊥ b)", "relative_intensity": 13, "raman_active": false, "kinetic_energy": "O 84%"}, {"frequency_cm-1": 448, "symmetry": "Bg", "relative_intensity": null, "raman_active": true, "kinetic_energy": "O 98%"}, {"frequency_cm-1": 458, "symmetry": "Ag", "relative_intensity": null, "raman_active": true, "kinetic_energy": "O 93%"}, {"frequency_cm-1": 475, "symmetry": "Bu (⊥ b)", "relative_intensity": 24, "raman_active": false, "kinetic_energy": "O 88%"}, {"frequency_cm-1": 499, "symmetry": "Au (∥ b)", "relative_intensity": 32, "raman_active": false, "kinetic_energy": "O 86%"}, {"frequency_cm-1": 528, "symmetry": "Bu (⊥ b)", "relative_intensity": 17, "raman_active": false, "kinetic_energy": "O 88%"}, {"frequency_cm-1": 538, "symmetry": "Ag", "relative_intensity": null, "raman_active": true, "kinetic_energy": "O 94%"}, {"frequency_cm-1": 773, "symmetry": "Au (∥ b)", "relative_intensity": 77, "raman_active": false, "kinetic_energy": "O 89%", "motion": "stretches W–O"}, {"frequency_cm-1": 773, "symmetry": "Bg", "relative_intensity": null, "raman_active": true, "kinetic_energy": "O 89%", "motion": "stretches W–O"}, {"frequency_cm-1": 797, "symmetry": "Ag", "relative_intensity": null, "raman_active": true, "kinetic_energy": "O 89%", "motion": "stretches W–O"}, {"frequency_cm-1": 814, "symmetry": "Bu (⊥ b)", "relative_intensity": 56, "raman_active": false, "kinetic_energy": "O 90%", "motion": "stretches W–O"}, {"frequency_cm-1": 885, "symmetry": "Bu (⊥ b)", "relative_intensity": 100, "raman_active": false, "kinetic_energy": "O 91%", "motion": "stretches W–O"}, {"frequency_cm-1": 888, "symmetry": "Ag", "relative_intensity": null, "raman_active": true, "kinetic_energy": "O 89%", "motion": "stretches W–O"}, {"frequency_cm-1": 963, "symmetry": "Ag", "relative_intensity": null, "raman_active": true, "kinetic_energy": "O 99%", "motion": "stretches W–O"}, {"frequency_cm-1": 968, "symmetry": "Bu (⊥ b)", "relative_intensity": 24, "raman_active": false, "kinetic_energy": "O 98%", "motion": "stretches W–O"}]}, "ground_state": {"method": "r²SCAN", "program": "dft", "energy_above_hull_meV_per_atom": 69, "magnetic_order": "antiferromagnetic"}, "notes_on_the_results": {"notes": ["The Born charges, as means over directions and each element's atoms, are 2.17 for Cu, 4.27 for W and −1.72 for O. A line's dipole needn't follow from the mean Born charges, since their principal values run from 1.36 to 2.85 for Cu and from −4.27 to −0.62 for O.", "The remaining notes are on the crystal's structure and ground state.", "In its magnetic order, a distortion shifts atoms by up to 0.02 Å, which is averaged out in the structure that is given.", "Without a U, the gap in r²SCAN of a compound with moments on an open d shell can be several times too narrow."]}, "run_times": {"this_property": ["r²SCAN finite-difference Γ-point phonons with their ground state (32 atoms, 60 k-points, spin-polarised): 2.4 h on 16 vCPUs (AMD EPYC).", "r²SCAN single point with Berry-phase polarisation, 49 runs (32 atoms, 150 k-points, spin-polarised): 5.4 to 14 min each on 16 vCPUs, summing to 8.4 h.", "HSE06 single point (32 atoms, 24 k-points, spin-polarised): 2.7 min on 16 vCPUs (AMD EPYC).", "HSE06 DFPT permittivity and Born charges with their ground state (32 atoms, 24 k-points, spin-polarised): 68 min on 32 vCPUs (AMD EPYC).", "Together these used 210 vCPU-hours."]}}